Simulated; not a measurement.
{"material": "amorphous Y₀.₇P₀.₃O₁.₈ on monolayer WSe₂", "family": "amorphous insulators on monolayer channels", "design": {"channel": "WSe2", "host": "Y", "guest": "P", "share": 0.3, "nitrogen": 0}, "what": "one cell of amorphous Y₀.₇P₀.₃O₁.₈", "formula": "Y25O65P11", "method": "Quenched from the melt with the learned potential PET-MAD, which also gave the vibrations, and relaxed with its cell in r²SCAN (our DFT code). The gap with vibrations is from one snapshot, so its difference from the gap at rest is noisy. A gap is at Γ. It passes over one filled level for every 20 anions, and up to as many empty ones that are spread over fewer than ten atoms. The optical permittivity is from r²SCAN in VASP.", "check_against_measurements": {"summary": "This method failed its check, against 20 barriers for holes by photoemission on MoS₂ and WS₂ of one or more layers. A change of insulator was 1.31 eV off (root mean square), where 0.5 was allowed and predicting no change gives 1.28. The values were 1.0 eV off, and the worst, one each of TiO₂ and ZnO, 2.5 eV. Three changes of channel on silica were 0.95 eV off, against 0.57. Six conduction edges by internal photoemission were from 0.4 eV too low to 1.4 eV too high. These figures are from before hydrogen was tethered to the anions in the melt. The channel's gap, which the barrier for electrons subtracts, is unchecked, as are the density, the permittivity and the bonds.", "properties": {}}, "caveats": ["By our own rule, a cell is partly crystallised if its cations' strongest Bragg peak is over half a perfect crystal's. Glassy ones have 0.15 to 0.4 of it, and some lie between.", "The hybrid's gaps of these glasses can miss those of real films by about 2 eV either way. Silica's is 9.9 eV against a measured 8.9 (Afanas'ev and Stesmans, 2000)."], "quench_ps": 13.8, "partly_crystallised": false, "density_g_cm3": 4.36, "optical_permittivity_zz": 3.215, "gap_ev": {"r2scan": 4.883, "hse06": 5.906, "dielectric_dependent_pbe0": 7.22, "dielectric_dependent_pbe0_with_vibrations": 7.092}, "cations": {"P": {"anions_around": 4.0, "median_bond_angstrom": 1.544}, "Y": {"anions_around": 6.96, "median_bond_angstrom": 2.351}}, "largest_force_left_ev_angstrom": 0.038, "structure_from_learned_potential": {"lattice_angstrom": [[11.211, 0.0, 0.0], [0.0, 11.211, 0.0], [0.0, 0.0, 11.211]], "sites_fractional": [["O", 0.3347, 0.2355, 0.3043], ["P", 0.5799, 0.5844, 0.2075], ["Y", 0.4734, 0.5704, 0.8569], ["Y", 0.738, 0.4404, 0.017], ["O", 0.1872, 0.8782, 0.1406], ["O", 0.925, 0.0268, 0.1368], ["O", 0.9164, 0.3627, 0.5757], ["P", 0.0258, 0.6054, 0.1186], ["P", 0.8845, 0.8426, 0.8378], ["Y", 0.2137, 0.1489, 0.7545], ["O", 0.6954, 0.2586, 0.8455], ["O", 0.4754, 0.4794, 0.5065], ["Y", 0.963, 0.9864, 0.5968], ["Y", 0.817, 0.1348, 0.9311], ["O", 0.6991, 0.4653, 0.5232], ["O", 0.4121, 0.195, 0.0378], ["O", 0.1146, 0.6258, 0.0138], ["O", 0.18, 0.1062, 0.9641], ["Y", 0.5099, 0.8656, 0.288], ["O", 0.1366, 0.5622, 0.736], ["Y", 0.0241, 0.5023, 0.4046], ["P", 0.7112, 0.1037, 0.6161], ["O", 0.5865, 0.6543, 0.5896], ["O", 0.8223, 0.8542, 0.7166], ["O", 0.3766, 0.8821, 0.7194], ["Y", 0.3899, 0.675, 0.474], ["O", 0.2866, 0.7988, 0.9008], ["Y", 0.5311, 0.1614, 0.8909], ["O", 0.2012, 0.3343, 0.9844], ["Y", 0.362, 0.9814, 0.5439], ["O", 0.6162, 0.6436, 0.0859], ["O", 0.0144, 0.7926, 0.5899], ["Y", 0.9254, 0.2341, 0.1888], ["O", 0.6117, 0.0299, 0.6752], ["O", 0.5106, 0.7793, 0.8677], ["O", 0.6844, 0.893, 0.2152], ["O", 0.0765, 0.2986, 0.7183], ["Y", 0.0206, 0.8868, 0.0478], ["O", 0.5039, 0.8565, 0.4839], ["O", 0.137, 0.9817, 0.6983], ["O", 0.1335, 0.2033, 0.1613], ["O", 0.1185, 0.3451, 0.4903], ["Y", 0.7251, 0.3343, 0.3653], ["O", 0.3433, 0.5507, 0.9824], ["O", 0.8268, 0.8069, 0.471], ["O", 0.2978, 0.4083, 0.6869], ["P", 0.033, 0.2951, 0.5869], ["O", 0.9408, 0.5065, 0.0718], ["O", 0.4047, 0.1867, 0.7454], ["P", 0.4596, 0.178, 0.3186], ["O", 0.276, 0.9986, 0.3676], ["O", 0.0224, 0.9846, 0.4], ["Y", 0.6387, 0.8523, 0.0303], ["O", 0.8025, 0.7893, 0.9323], ["O", 0.6713, 0.4816, 0.223], ["O", 0.4509, 0.5351, 0.1977], ["O", 0.2663, 0.1611, 0.5614], ["O", 0.4425, 0.8504, 0.1065], ["O", 0.5511, 0.2732, 0.2867], ["Y", 0.0451, 0.4641, 0.8905], ["O", 0.8051, 0.1643, 0.3205], ["O", 0.9045, 0.6011, 0.5384], ["O", 0.6685, 0.2271, 0.5717], ["O", 0.5779, 0.4623, 0.7044], ["O", 0.1015, 0.5611, 0.2248], ["Y", 0.3355, 0.024, 0.0964], ["Y", 0.1644, 0.8428, 0.3482], ["Y", 0.8335, 0.9779, 0.3085], ["Y", 0.3036, 0.7019, 0.1039], ["O", 0.0127, 0.7103, 0.3859], ["P", 0.9356, 0.7258, 0.4987], ["Y", 0.1651, 0.1501, 0.3932], ["O", 0.8592, 0.4538, 0.8503], ["P", 0.2468, 0.5309, 0.6588], ["O", 0.0044, 0.7759, 0.8386], ["P", 0.133, 0.2216, 0.0244], ["O", 0.2556, 0.8108, 0.5277], ["O", 0.4151, 0.9837, 0.9116], ["P", 0.5865, 0.5183, 0.5771], ["O", 0.5466, 0.4217, 0.9625], ["O", 0.0212, 0.1648, 0.5484], ["Y", 0.7658, 0.3661, 0.7066], ["O", 0.8227, 0.1234, 0.6963], ["O", 0.9077, 0.3864, 0.3118], ["O", 0.6632, 0.0296, 0.9589], ["O", 0.4773, 0.1382, 0.4506], ["O", 0.9237, 0.9704, 0.8787], ["O", 0.3291, 0.7364, 0.3024], ["Y", 0.6643, 0.8417, 0.5905], ["O", 0.7813, 0.2703, 0.0765], ["O", 0.0036, 0.2453, 0.9818], ["O", 0.2202, 0.5562, 0.5262], ["Y", 0.3955, 0.3831, 0.0795], ["Y", 0.1771, 0.7875, 0.7123], ["P", 0.3994, 0.8615, 0.8522], ["O", 0.3433, 0.6264, 0.6941], ["O", 0.4727, 0.064, 0.2417], ["O", 0.5779, 0.6718, 0.3132], ["O", 0.7574, 0.0178, 0.5157], ["O", 0.9624, 0.7239, 0.1447], ["Y", 0.4196, 0.2834, 0.5847]]}, "structure_after_r2scan": {"lattice_angstrom": [[11.324, -0.347, -0.07], [-0.347, 11.233, 0.264], [-0.07, 0.264, 10.805]], "sites_fractional": [["O", 0.3466, 0.2515, 0.2937], ["P", 0.5687, 0.601, 0.1867], ["Y", 0.4998, 0.5808, 0.8572], ["Y", 0.7433, 0.4475, 0.9902], ["O", 0.1905, 0.875, 0.103], ["O", 0.9305, 0.0192, 0.0723], ["O", 0.965, 0.3593, 0.6096], ["P", 0.0421, 0.6065, 0.1398], ["P", 0.8274, 0.7403, 0.861], ["Y", 0.2408, 0.0979, 0.7709], ["O", 0.7164, 0.292, 0.8421], ["O", 0.4598, 0.4779, 0.5039], ["Y", 0.9449, 0.9609, 0.619], ["Y", 0.8247, 0.1588, 0.9448], ["O", 0.6805, 0.458, 0.4986], ["O", 0.4162, 0.198, 0.0372], ["O", 0.1383, 0.6219, 0.038], ["O", 0.1764, 0.1193, 0.9781], ["Y", 0.5355, 0.8736, 0.2804], ["O", 0.1495, 0.582, 0.7371], ["Y", 0.0271, 0.5006, 0.4494], ["P", 0.7311, 0.1002, 0.6398], ["O", 0.5868, 0.6507, 0.5666], ["O", 0.8031, 0.8231, 0.7443], ["O", 0.349, 0.9265, 0.6965], ["Y", 0.3926, 0.6751, 0.4579], ["O", 0.3089, 0.7958, 0.8793], ["Y", 0.535, 0.2037, 0.8791], ["O", 0.2076, 0.3454, 0.0123], ["Y", 0.3627, 0.987, 0.489], ["O", 0.5539, 0.679, 0.0614], ["O", 0.0042, 0.7779, 0.6135], ["Y", 0.9476, 0.32, 0.1923], ["O", 0.6126, 0.0494, 0.6883], ["O", 0.5217, 0.8328, 0.817], ["O", 0.6973, 0.918, 0.1987], ["O", 0.1217, 0.2495, 0.7232], ["Y", 0.0276, 0.8798, 0.9932], ["O", 0.5023, 0.8572, 0.4814], ["O", 0.093, 0.9442, 0.774], ["O", 0.1141, 0.2064, 0.1777], ["O", 0.1387, 0.3181, 0.4915], ["Y", 0.7325, 0.3026, 0.3787], ["O", 0.3542, 0.5519, 0.9681], ["O", 0.8157, 0.7915, 0.4986], ["O", 0.3023, 0.4286, 0.7146], ["P", 0.0564, 0.2655, 0.6006], ["O", 0.9518, 0.5113, 0.0857], ["O", 0.397, 0.2126, 0.7327], ["P", 0.4668, 0.2, 0.324], ["O", 0.2493, 0.0018, 0.3175], ["O", 0.0153, 0.9627, 0.392], ["Y", 0.6349, 0.8879, 0.0088], ["O", 0.7313, 0.6362, 0.8641], ["O", 0.6731, 0.5244, 0.1734], ["O", 0.4488, 0.5299, 0.2068], ["O", 0.2454, 0.1155, 0.5547], ["O", 0.4524, 0.8843, 0.1009], ["O", 0.5677, 0.2772, 0.2649], ["Y", 0.0668, 0.4787, 0.9027], ["O", 0.8625, 0.1753, 0.3105], ["O", 0.8883, 0.5847, 0.5767], ["O", 0.7334, 0.2273, 0.5798], ["O", 0.5874, 0.4672, 0.7009], ["O", 0.098, 0.5488, 0.2567], ["Y", 0.3313, 0.0307, 0.1139], ["Y", 0.1488, 0.8262, 0.3167], ["Y", 0.8636, 0.9947, 0.2603], ["Y", 0.3278, 0.7106, 0.0833], ["O", 0.994, 0.6953, 0.4089], ["P", 0.9182, 0.7114, 0.5234], ["Y", 0.1307, 0.1275, 0.3814], ["O", 0.8934, 0.4543, 0.8478], ["P", 0.2598, 0.5458, 0.6671], ["O", 0.9576, 0.7106, 0.8694], ["P", 0.1308, 0.2293, 0.0353], ["O", 0.2451, 0.8154, 0.5065], ["O", 0.3996, 0.0056, 0.8945], ["P", 0.5802, 0.5132, 0.5644], ["O", 0.5481, 0.4162, 0.9538], ["O", 0.0045, 0.1471, 0.5537], ["Y", 0.7895, 0.4053, 0.6909], ["O", 0.8335, 0.0919, 0.7371], ["O", 0.8912, 0.4115, 0.3484], ["O", 0.6556, 0.0692, 0.9589], ["O", 0.4819, 0.1903, 0.4672], ["O", 0.8125, 0.8195, 0.9723], ["O", 0.326, 0.7433, 0.2855], ["Y", 0.6486, 0.8403, 0.6128], ["O", 0.7946, 0.2908, 0.0889], ["O", 0.0107, 0.2662, 0.9816], ["O", 0.2257, 0.5498, 0.5273], ["Y", 0.3984, 0.3823, 0.0821], ["Y", 0.1824, 0.7877, 0.6979], ["P", 0.4008, 0.8898, 0.8255], ["O", 0.3569, 0.6481, 0.6817], ["O", 0.4706, 0.067, 0.2871], ["O", 0.578, 0.6837, 0.2971], ["O", 0.7631, 0.0098, 0.5399], ["O", 0.9962, 0.7288, 0.1595], ["Y", 0.3486, 0.2999, 0.5658]]}, "run_times": ["r²SCAN and HSE06 on the channel in our DFT code, 2 runs (3 to 12 atoms): 24 to 45 s each on 16 vCPUs (AMD EPYC, Intel Xeon).", "melt, quench and vibrations of the glass with PET-MAD, 6 runs (101 atoms): 1,452 to 2,289 s each on 4 vCPUs (AMD EPYC).", "r²SCAN relaxation of the glass in our DFT code, 6 runs (101 atoms): 129 to 437 s each on 16 vCPUs (AMD EPYC).", "levels of the glass in our DFT code, once with HSE06 and twice with dielectric-dependent PBE0, 6 runs (101 atoms): 184 to 382 s each on 16 vCPUs (AMD EPYC).", "melt and quench of the film with PET-MAD, 16 runs (135 atoms): 2,142 to 3,860 s each on 4 vCPUs (AMD EPYC).", "relaxation of the sheet on the film with PET-MAD and D3, 16 runs (171 atoms): 523 to 756 s each on 4 vCPUs (AMD EPYC).", "r²SCAN+rVV10 relaxation of the stack in our DFT code, 16 runs (171 atoms): 76 to 296 s each on 16 vCPUs (AMD EPYC, Intel Xeon)."]}